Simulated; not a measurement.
{"formula": "ZnGa2Se4", "space_group": "I-4", "property": "relaxed structure and ground state", "method": {"name": "MS2", "program": "VASP 6.6.1", "in_general": "The crystal is relaxed with density functional theory in VASP, a plane-wave PAW code, using MS2, a meta-GGA functional, with spin. DFT starts from a learned potential's guess (PET-MAD or PET-OMat) where that lies near the starting structure, and from the starting structure too where the guess goes far. A few collinear magnetic orders are tried wherever a moment survives, and the relaxation keeps the starting symmetry unless such an order lowers it. All this is at 0 K, for perfectly ordered crystals, without zero-point energy, spin–orbit coupling, a Hubbard U or long-range dispersion forces. VASP gives the energies, forces and stresses, and our own optimiser moves the atoms and the cell, with the stress corrected for the finite cutoff. In our tests, runs on one structure settled in states up to 0.17 eV per atom apart, and volumes were up to 8% too small."}, "values": {"volume_Å3_per_atom": 24.05, "density_g_per_cm3": 5.14, "formation_energy_eV_per_atom": -0.639, "band_gap_eV": 1.91, "least_direct_gap_eV": 1.91, "magnetic_order": "none"}, "structure": {"cell": {"a": 5.551, "c": 10.926}, "sites": [["Zn", "2a", 0, 0, 0], ["Ga", "2b", 0, 0, 0.5], ["Ga", "2c", 0, 0.5, 0.25], ["Se", "8g", 0.2363, 0.2581, 0.6322]], "relaxed_in": "MS2", "starting_structure": "a calculated one from the Materials Project", "before_relaxation": {"space_group": "I-4", "cell": {"a": 5.561, "c": 10.953}, "sites": [["Zn", "2a", 0, 0, 0], ["Ga", "2b", 0, 0, 0.5], ["Ga", "2c", 0, 0.5, 0.25], ["Se", "8g", 0.2357, 0.2572, 0.6322]]}}, "notes_on_the_results": {"notes": ["Relaxed ZnGa₂Se₄: space group I-4, 7 atoms in the primitive cell, 24.05 Å³ per atom, 5.14 g/cm³", "Neighbours: Zn has 4 Se at 2.46 Å [ZnSe₄ tetrahedron]. Ga1 has 4 Se at 2.42 Å [GaSe₄ tetrahedron]. Ga2 has 4 Se at 2.42 Å [GaSe₄ tetrahedron, angles 106 to 116°]. Se has 2 Ga at 2.42 Å and 1 Zn at 2.46 Å. The shortest Zn–Ga distance is 3.89 Å and Ga–Ga 3.89 Å.", "Formation energy: −0.639 eV per atom, from hcp Zn (space group P6_3/mmc), α-Ga (space group Cmce) and trigonal Se (space group P3_121).", "Magnetism: no moments survive from a start with parallel spins.", "Band gap (MS2): 1.91 eV, direct, at Γ."]}, "run_times": {"this_calculation": ["VASP, MS2 single point, 2 runs (7 atoms): 97 s (32 k-points, spin-polarised, light settings) and 3.2 min (128 k-points) on 4 vCPUs.", "The learned potential PET-OMat, finite-difference Hessian to precondition DFT's relaxation (7 atoms): 8 s on 4 vCPUs (AMD EPYC).", "VASP, MS2 relaxation (7 atoms, 32 k-points, 3 steps): 4.1 min on 16 vCPUs (Intel Xeon).", "VASP, MS2 single point with band energies (7 atoms, 4×4×4 k-mesh, bands at 93 k-points): 3.9 min on 16 vCPUs (AMD EPYC).", "Together these used 2.5 vCPU-hours."]}}